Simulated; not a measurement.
{"formula": "BaAu4Al4", "space_group": "I4/m", "property": "plasma frequency and Fermi velocity", "method": {"name": "r²SCAN", "program": "The DFT code and BoltzTraP2 26.3.1", "known_error": "In our tests on 28 metals, its plasma frequencies missed the measured ones by 13% in the median and were mostly too high, most of all in the magnets Fe and FeSn, at 1.7 and 2.6 times the measured."}, "notes": ["BoltzTraP2 interpolated the bands from 414 irreducible k-points. The sums over the Fermi surface are at 300 K, without spin–orbit coupling. The plasma frequency is Drude's, unscreened. All electrons are taken to have one mean free path λ, which isn't calculated. Correlations that make electrons heavier are left out."], "values": {"plasma_frequency_eV": 2.9, "rms_fermi_velocity_1e5_m_per_s": 6.2, "resistivity_times_mean_free_path_1e-16_ohm_m2": 39.3, "lowest_plasma_frequency_eV": 2.65, "highest_plasma_frequency_eV": 3.34, "resistivity_times_mean_free_path_along_best_axis_1e-16_ohm_m2": 32.0, "resistivity_times_mean_free_path_along_worst_axis_1e-16_ohm_m2": 44.4}, "structure": {"cell": {"a": 8.929, "c": 4.764}, "sites": [["Ba", "2a", 0, 0, 0], ["Au", "8h", 0.1951, 0.3304, 0], ["Al", "8h", 0.1139, 0.6064, 0]], "relaxed_in": "r²SCAN", "starting_structure": "a calculated one from the Alexandria database"}, "ground_state": {"method": "r²SCAN", "program": "dft", "energy_above_hull_meV_per_atom": 0, "magnetic_order": "none"}, "notes_on_the_results": {"notes": ["The plasma frequency is 2.65 eV in the ab plane and 3.34 along c, with a root mean square of 2.90. On their own k-mesh, these sums have 0.18 states per eV and atom at the Fermi level.", "The resistivity times λ is 44.4 × 10⁻¹⁶ Ω m² in the ab plane and 32.0 along c, with a harmonic mean of 39.3."]}, "run_times": {"this_property": ["r²SCAN single point with band energies (9 atoms, 256 k-points, bands at 60 k-points): 18 s on 4 vCPUs (AMD EPYC).", "r²SCAN single point with band energies, 4 runs (9 atoms, 256 k-points): from 7 s (bands at 168 k-points) to 13 s (bands at 414 k-points) on 16 vCPUs (AMD EPYC), summing to 41 s.", "BoltzTraP2, band interpolation and Boltzmann transport, 3 runs (9 atoms, 5 bands): from 5 s (60 irreducible k-points) to 7 s (414 irreducible k-points) on 4 vCPUs (AMD EPYC), summing to 18 s.", "Together these used 13 vCPU-minutes."]}}